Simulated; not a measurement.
{"series": "NO through sheets with a ten-atom hole (two fused rings) whose 8 rim atoms each carry one H", "what_changes": "the sheet", "about": "These values are gathered from the members' own records, and the series may have further members that aren't given here. A pair of members is compared in the methods that have both. The methods disagree on it if two put it in opposite orders, each by more than any stated margin, and it's otherwise too close to tell if one is within that margin. Signs are counted likewise. A percentage is null where the mean size is within the margin. Agreement between methods doesn't show that they're right.", "quantities": [{"quantity": "the highest saddle on the lowest way through that was found, over the free gas and the empty sheet (negative where it's no barrier to a molecule that comes from the gas), in eV", "methods_and_checks": ["Plane-wave PAW DFT in VASP 6.6.1, on a neutral, free-standing sheet. r²SCAN+rVV10 (in TaS₂ and NbS₂, rev-vdW-DF2) relaxed the minima and paths, which the learned potential PET-MAD-S 1.6 proposed, and the other functionals are single points at its structures. Energies are static, with no zero-point terms. This kind missed four of its five marks against measurements, in r²SCAN+rVV10, one of them only for want of two rates. The barriers out of bilayer silica's cage for Ar, Kr and Xe are 1% under, 11% over and 22% over those that we infer from release temperatures on Ru (Zhong et al., Adv. Funct. Mater. 29, 1806583), so their rise from Ar to Xe is 57% too steep. Ten wells on graphene are 19% deeper in all than values scaled from graphite's, and neon's twice as deep. Three wells' heights are within 4%. Of twelve measured limits on rates through perfect sheets, ten are met, and for two we have no rate. We found no measured barrier for a known vacancy, boundary or hole, so those are unchecked. The search can miss a lower path or minimum. Eight random cases were searched again, harder and from another seed: seven gave the same within 2 meV, and one a top 16% higher. In cells 1.8 times as large, three cases on graphene and h-BN had tops and wells within 7%. The other functionals are at the main one's lattice constant, so part of their spread is strain. In graphene and h-BN, RPBE gains about 0.8 eV for each Å by which the sheet's bonds lengthen in all, which can be most of a low barrier, and rev-vdW-DF2 a third of that. On the chalcogenides that turns the relaxations' noise into up to 0.01 eV, or all of helium's well. "], "members": [{"member": "graphene", "note": "No well is given, as the one that was found proved unreliable. Another proposed path gave no reliable top, and could be lower. At the top the sheet's bonds are 0.37 Å longer in all than when it is empty. By a fit across our cases, that alone lowers RPBE+D3(0)'s value by about 0.3 eV, as the sheet isn't at its own lattice constant, so the spread here isn't that of the fully relaxed methods.", "r²SCAN+rVV10": 0.062, "HSE06+D3(BJ)": 0.312, "rev-vdW-DF2": -0.008, "RPBE+D3(0)": -0.141}, {"member": "monolayer h-BN", "note": "At the top the sheet's bonds are 0.32 Å longer in all than when it is empty. By a fit across our cases, that alone lowers RPBE+D3(0)'s value by about 0.3 eV, as the sheet isn't at its own lattice constant, so the spread here isn't that of the fully relaxed methods.", "r²SCAN+rVV10": 0.055, "HSE06+D3(BJ)": 0.197, "rev-vdW-DF2": 0.034, "RPBE+D3(0)": -0.077}], "agreement": {"margin": 0.05, "all methods": {"on_each_member's_sign": {"agree": 0, "disagree": 2}, "on_each_pair's_order": {"agree": 0, "disagree": 1}}, "HSE06+D3(BJ) against r²SCAN+rVV10": {"on_each_member's_sign": {"agree": 2, "disagree": 0}, "on_each_pair's_order": {"agree": 0, "disagree": 0, "too_close_to_tell": 1}, "mean_difference": 0.196, "mean_absolute_difference_as_percent_of_the_mean_size": 335.0, "mean_absolute_difference_in_changes_between_members_as_percent_of_their_mean_size": null}, "rev-vdW-DF2 against r²SCAN+rVV10": {"on_each_member's_sign": {"agree": 0, "disagree": 0, "too_close_to_tell": 2}, "on_each_pair's_order": {"agree": 0, "disagree": 0, "too_close_to_tell": 1}, "mean_difference": -0.0455, "mean_absolute_difference_as_percent_of_the_mean_size": 77.8, "mean_absolute_difference_in_changes_between_members_as_percent_of_their_mean_size": null}, "RPBE+D3(0) against r²SCAN+rVV10": {"on_each_member's_sign": {"agree": 0, "disagree": 2}, "on_each_pair's_order": {"agree": 0, "disagree": 0, "too_close_to_tell": 1}, "mean_difference": -0.167, "mean_absolute_difference_as_percent_of_the_mean_size": 286.3, "mean_absolute_difference_in_changes_between_members_as_percent_of_their_mean_size": null}}}]}